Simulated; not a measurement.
{"molecule": "HfF(NMe2)3", "what": "The cross section and rate for the ionisation of tris(dimethylamido)fluorohafnium by electrons, with its polarisability, in the gas", "formula": "C6H18FHfN3", "ligands": {"NMe2": "dimethylamido"}, "about": "Each species is calculated as one molecule in vacuum, in its lowest form found. Molecules are chosen to fill series, and some have never been made.", "series": ["The ions of Hf(NMe2)3X, in the gas", "The ions of HfFX3, in the gas", "The ions of HfF₄₋ₙ(NMe2)ₙ, in the gas", "The ions of HfF(NMe2)ₙ, in the gas"], "method": {"structure": "The lowest form found of the neutral, a singlet, from starts that the learned potential OrbMol-v2 proposed. It was relaxed in ωB97X-D3(BJ), in PySCF.", "cross_section": "The binary-encounter-Bethe (BEB) model of Kim and Rudd (Phys. Rev. A 50, 3954), a formula with no fitted constant, on the binding and kinetic energies of Hartree–Fock orbitals from PySCF 2.15.1. Those are in def2-TZVP. The level with the largest share (56%) of the orbital that ωB97X-D3(BJ)'s ion lacks is moved to ωB97M-V's vertical ionisation energy, as is any that lies above that, and the others keep Hartree–Fock's energies, which are often too deep. The rates depend strongly on those levels, so they're rougher than the peak. It's the total over all the ions that a collision gives, but leaves out excitation followed by autoionisation. Orbitals of like energies are listed together. Atoms beyond Ne have that basis uncontracted, and SBKJC core potentials, after Huo and Kim (Chem. Phys. Lett. 319, 576). Ionisation from those cores is left out.", "on_G₀W₀'s_levels": "The same sum, on ωB97X-D3(BJ)'s orbitals in that basis, with their binding energies from PySCF's G₀W₀ (density-fitted, by analytic continuation), and with no level moved. Each estimates a band of the photoelectron spectrum, without spin–orbit coupling, though beyond about 20 eV a real band often breaks up into satellites. Levels that DFT puts deeper than 40 eV only keep DFT's energies, and are marked so. A level's make-up is Löwdin's, in the free atoms' orbitals.", "dipole_and_polarisability": "ωB97M-V without its VV10 term, in PySCF, with all electrons in x2c-TZVPPall and diffuse functions. The polarisability is the electronic part alone, from the dipole in small static fields."}, "checks_against_measurements": ["On 1 measured peak cross section of a transition metal's compound, BEB on Hartree–Fock's levels is off by 0.30 Å² (2.0%), but that is too few to judge. BEB on G₀W₀'s levels is off by 9.7%.", "The rates, and the cross sections away from the peak, aren't checked.", "On 23 measured first photoelectron bands of transition metals' compounds (mostly closed shells), G₀W₀ is off by a mean of 0.25 eV (2.6%) and at most 0.7 eV, which passes the limit of 5% that was set beforehand. Their deeper levels aren't checked.", "On 16 measured polarisabilities (of hydrides, halides, three metallocenes and OsO4), ωB97M-V is off by a mean of 0.31 Å³ (3.6%), which passes the limit of 6% that was set beforehand, as do its trends. It had no case like this one, so this counts as unchecked."], "vertical_ionisation_energy_eV": {"ωB97M-V": 8.1, "PBE0-D3(BJ)": 7.65, "r²SCAN-D4": 7.32, "B2GP-PLYP-D3(BJ)": 8.08}, "Hartree–Fock_orbitals_[binding_eV,kinetic_eV,electrons]": [[9.4, 39.8, 2], [9.5, 39.6, 4, "moved to the ionisation energy"], [12.5, 41.8, 6], [13.9, 33.8, 6], [14.7, 27.4, 6], [16.0, 73.0, 4], [16.3, 36.8, 6], [16.5, 67.1, 2], [16.8, 35.9, 2], [16.9, 28.5, 8], [17.4, 30.5, 2], [22.4, 39.8, 6], [25.8, 36.7, 6], [31.9, 47.1, 6], [39.8, 100.1, 2], [44.6, 42.7, 4], [45.2, 49.4, 2], [81.1, 33.1, 2], [306.2, 436.0, 12], [422.4, 601.9, 6], [713.5, 1013.4, 2]], "BEB_cross_section_Å²": {"10 eV": 0.82, "12 eV": 1.84, "15 eV": 3.86, "20 eV": 9.33, "30 eV": 18.1, "50 eV": 25.8, "70 eV": 27.8, "100 eV": 27.4, "200 eV": 22.2, "500 eV": 13.2, "1000 eV": 8.08}, "its_peak": {"eV": 79, "Å²": 27.9}, "BEB_rate_coefficient_for_Maxwellian_electrons_m³_per_s": {"kT = 2 eV": {"value": 1e-15, "with_the_methods'_highest_and_lowest_ionisation_energies": [1e-15, 1.5e-15]}, "kT = 3 eV": {"value": 6.4e-15, "with_the_methods'_highest_and_lowest_ionisation_energies": [6.4e-15, 8.3e-15]}, "kT = 5 eV": {"value": 3.7e-14, "with_the_methods'_highest_and_lowest_ionisation_energies": [3.7e-14, 4.2e-14]}, "kT = 10 eV": {"value": 1.9e-13, "with_the_methods'_highest_and_lowest_ionisation_energies": [1.9e-13, 2e-13]}}, "on_G₀W₀'s_levels": {"G₀W₀_levels_[binding_eV,kinetic_eV,electrons,make-up]": [[8.4, 41.0, 6, "66% N 2p"], [11.2, 44.2, 6, "44% N 2p"], [13.1, 34.0, 2, "53% C 2p, 34% H 1s"], [13.1, 38.2, 4, "48% C 2p, 30% H 1s"], [13.6, 66.0, 4, "67% F 2p"], [13.8, 35.1, 4, "51% C 2p, 32% H 1s"], [13.9, 28.9, 2, "58% C 2p, 37% H 1s"], [14.1, 79.9, 2, "86% F 2p"], [15.1, 34.2, 6, "49% C 2p, 27% N 2p"], [15.5, 28.2, 10, "50% C 2p, 25% H 1s"], [16.0, 28.4, 2, "46% C 2p, 23% N 2p"], [19.9, 40.8, 6, "32% H 1s, 22% C 2p"], [22.9, 37.9, 6, "47% C 2s, 31% H 1s"], [27.1, 47.7, 6, "41% N 2s, 27% C 2s"], [34.1, 106.2, 2, "87% F 2s"], [40.4, 43.3, 6, "94% Hf 5p", "DFT's"], [72.4, 33.5, 2, "97% Hf 5s", "DFT's"], [280.1, 435.5, 12, "99% C 1s", "DFT's"], [391.4, 601.4, 6, "100% N 1s", "DFT's"], [671.9, 1012.9, 2, "100% F 1s", "DFT's"]], "BEB_cross_section_Å²": {"10 eV": 0.797, "12 eV": 1.99, "15 eV": 4.72, "20 eV": 11.5, "30 eV": 21.4, "50 eV": 29.6, "70 eV": 31.6, "100 eV": 30.9, "200 eV": 24.8, "500 eV": 14.7, "1000 eV": 8.92}, "its_peak": {"eV": 76, "Å²": 31.6}, "BEB_rate_coefficient_for_Maxwellian_electrons_m³_per_s": {"kT = 2 eV": 1.1e-15, "kT = 3 eV": 7.4e-15, "kT = 5 eV": 4.4e-14, "kT = 10 eV": 2.2e-13}, "agreement": "Its first level, at 8.35 eV, is 3% above ωB97M-V's vertical ionisation energy without its spin–orbit shift. Its peak is 13% above that on Hartree–Fock's levels, and its rate at kT = 3 eV is 16% above theirs."}, "in_ωB97M-V": {"dipole_moment_D": 2.03, "mean_polarisability_Å³": 21.7}, "atoms_in_ωB97X-D3(BJ)_Å": "Hf 0.000 0.000 0.000; F -1.305 0.852 -1.182; C 0.395 -3.173 -0.056; N -0.391 -1.984 0.184; C -1.758 -2.262 0.586; H 0.480 -3.799 0.855; H 1.414 -2.898 -0.369; H -0.047 -3.807 -0.850; H -2.312 -2.842 -0.177; H -1.806 -2.822 1.541; H -2.319 -1.319 0.740; C 0.079 2.281 1.834; N -0.053 0.835 1.850; C -0.241 0.286 3.174; H -0.814 2.789 2.246; H 0.961 2.625 2.409; H 0.209 2.649 0.798; H -0.345 -0.809 3.120; H -1.149 0.691 3.664; H 0.618 0.510 3.838; C 3.100 0.761 -0.200; N 1.877 0.215 -0.743; C 1.997 -0.220 -2.124; H 3.918 0.014 -0.200; H 3.455 1.636 -0.779; H 2.941 1.084 0.841; H 2.287 0.606 -2.801; H 2.741 -1.033 -2.241; H 1.031 -0.615 -2.494", "run_times": ["ωB97X-D3(BJ) relaxations of a neutral species, with its vibrations, and its single points in four functionals and with spin–orbit coupling, and its ions at that structure, its Hartree–Fock orbitals and its dipole in small fields, in PySCF (29 atoms): 1,956 s on 16 vCPUs (AMD EPYC).", "ωB97X-D3(BJ) single points of a neutral and its cation, with the neutral's Hartree–Fock orbitals and G0W0 levels, in PySCF (29 atoms): 304 s on 16 vCPUs (Intel Xeon)."]}